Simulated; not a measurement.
{"formula": "SnSb4O12", "space_group": "I4/mmm", "property": "spin–orbit splittings at the band edges", "method": {"name": "r²SCAN with spin–orbit coupling", "program": "dft", "known_error": "In our tests on 11 semiconductors with no atom heavier than tellurium, r²SCAN's split-off energies were typically 5% under the measured ones (in Carrier and Wei, arXiv:cond-mat/0403409), while its gaps are usually too narrow, and its spin splittings have had only one test against measurement (Sakano et al., arXiv:1205.3005)."}, "notes": ["The bands, and so the gap, were made self-consistent with spin–orbit coupling, with no atom moved.", "The crystal has an inversion, which with time reversal keeps every level twofold, so no band's spins are split.", "Coordinates of k are in the reciprocal axes of the conventional cell.", "The remaining notes are on the crystal's structure and ground state.", "The gap of an oxide of Zn, Cd, In or tetravalent Sn in r²SCAN is often half the real one."], "values": {"r²SCAN_gap_without_the_coupling_eV": 1.55, "r²SCAN_gap_with_the_coupling_eV": 1.55, "valence_top_at": "near k = (0.02, 0, 0.34)", "conduction_bottom_at": "Γ", "valence_spin_splitting_meV": 0, "valence_spin_splitting_coefficient_α_eV_Å": 0, "conduction_spin_splitting_meV": 0, "conduction_spin_splitting_coefficient_α_eV_Å": 0}, "structure": {"cell": {"a": 7.697, "c": 7.314}, "sites": [["Sn", "2a", 0, 0, 0], ["Sb", "8f", 0.25, 0.25, 0.25], ["O", "8h", 0.3061, 0.3061, 0], ["O", "16n", 0, 0.2349, 0.1779]], "relaxed_in": "r²SCAN", "starting_structure": "a calculated one from the Alexandria database"}, "ground_state": {"method": "r²SCAN", "program": "dft", "energy_above_hull_meV_per_atom": 96, "magnetic_order": "none"}, "notes_on_the_results": {"notes": ["Without the coupling, neither edge is a threefold level that lies clear of the other bands, so no split-off energy is given."]}, "run_times": {"this_property": ["r²SCAN+SOC single point with band energies (17 atoms, 45 k-points, with a search for the band edges over many further k-points): 22 s on 16 vCPUs (AMD EPYC)."]}}